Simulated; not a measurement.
{"formula": "FeOCl", "space_group": "Pmmn", "property": "how the gap and the moments change with volume and pressure", "method": {"name": "a calculation under pressure, starting from the crystal as relaxed in BEEF-vdW", "program": "VASP 6.6.1", "run_in": "BEEF-vdW", "as_run": ["VASP calculated the response to pressure, in BEEF-vdW."], "in_general": "The crystal is held at 2% less and more volume, or 1% if its gap is narrow, with its shape and atoms relaxed, in the ground state's own method and magnetic order. The gap is that method's own, and not a hybrid's. No slope counts where the two sides differ widely, as when another band edge or spin state takes over. Our DFT code or VASP gives each cell's forces, stress, moments and levels. Our DFT code relaxes the atoms, and our own scripts do so for VASP, whose stress they correct for its cutoff. They also choose the cells and take differences."}, "values": {"gap's_slope_with_the_logarithm_of_the_volume_in_eV": 0.67, "gap's_slope_with_pressure_in_meV_per_GPa": -27.6, "least_direct_gap's_slope_with_the_logarithm_of_the_volume_in_eV": 0.6, "growth_of_the_moments_for_1%_more_volume_in_%": 0.08, "bulk_modulus_under_hydrostatic_pressure_in_GPa": 24}, "structure": {"origin_choice": 2, "cell": {"a": 3.404, "b": 3.721, "c": 8.292}, "sites": [["Fe", "2a", 0.25, 0.25, 0.1154], ["O", "2b", 0.25, 0.75, 0.0483], ["Cl", "2b", 0.25, 0.75, 0.6824]], "relaxed_in": "BEEF-vdW", "starting_structure": "a measured one from the Crystallography Open Database"}, "notes_on_the_results": {"notes": ["VASP calculated the response to pressure, in BEEF-vdW.", "Under pressure: with 2% less and more volume (steps of 0.02 in ln V), and the shape and atoms relaxed, in the same magnetic order, the pressure changes by +0.57 and −0.40 GPa, which is a bulk modulus of 24.3 GPa. Each 1% of volume changes a by 0.09%, b by 0.09% and c by 0.82%.", "The BEEF-vdW gap changes by −14 meV when squeezed and by +13 meV when stretched, so dE/d ln V is 0.67 eV and dE/dP is −27.6 meV per GPa.", "The least direct gap changes by −12 meV when squeezed and by +12 meV when stretched, so its dE/d ln V is 0.60 eV and its dE/dP is −24.9 meV per GPa.", "The integral of the spin density's size, which is 1.35 μB per atom, changes by −0.18% when squeezed and by +0.15% when stretched, so d ln m/d ln V is 0.08."]}, "run_times": {"this_calculation": ["The learned potential PET-OMat, finite-difference Hessian to precondition DFT's relaxation, 9 runs (12 atoms): 8 to 10 s each on 4 vCPUs (AMD EPYC), summing to 75 s.", "VASP, BEEF-vdW relaxation in a fixed cell, 9 runs (12 atoms, 192 k-points, spin-polarised): from 9.7 min (2 steps) to 28 min (3 steps) on 16 vCPUs, summing to 2.6 h.", "VASP, BEEF-vdW single point with band energies, 3 runs (12 atoms, 192 k-points, bands at 71 k-points, spin-polarised): 7.7 to 11 min each on 16 vCPUs, summing to 27 min.", "Together these used 49 vCPU-hours."]}}